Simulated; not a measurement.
{"formula": "VFe4Al3", "space_group": "P4/mmm", "property": "plasma frequency and Fermi velocity", "method": {"name": "r²SCAN", "program": "The DFT code and BoltzTraP2 26.3.1", "known_error": "In our tests on 28 metals, its plasma frequencies missed the measured ones by 13% in the median and were mostly too high, most of all in the magnets Fe and FeSn, at 1.7 and 2.6 times the measured."}, "notes": ["BoltzTraP2 interpolated the bands from 1243 irreducible k-points. The sums over the Fermi surface are at 300 K, without spin–orbit coupling, averaged over magnetic domains. The plasma frequency is Drude's, unscreened. All electrons are taken to have one mean free path λ, which isn't calculated. Correlations that make electrons heavier are left out.", "These are the figures of the magnetic order that is given, and can change much with that order.", "The remaining notes are on the crystal's structure and ground state.", "r²SCAN puts the magnetic metals Cr, Fe and Co too low in energy beside many of their compounds, so one that has been made can seem unstable, most of all where that element is among its competing phases.", "r²SCAN can give a metal moments that are too large, or that the real one lacks, and can choose the wrong order."], "caution": "The crystal's structure or ground state is in some doubt; see the notes after the results.", "structure": {"cell": {"a": 2.846, "c": 11.782}, "sites": [["V", "1a", 0, 0, 0], ["Fe", "2h", 0.5, 0.5, 0.1152], ["Fe", "2h", 0.5, 0.5, 0.3708], ["Al", "1b", 0, 0, 0.5], ["Al", "2g", 0, 0, 0.241]], "relaxed_in": "r²SCAN", "starting_structure": "a calculated one from the Alexandria database"}, "values": {"plasma_frequency_eV": 2.76, "rms_fermi_velocity_1e5_m_per_s": 2.88, "resistivity_times_mean_free_path_1e-16_ohm_m2": 19.7, "lowest_plasma_frequency_eV": 1.52, "highest_plasma_frequency_eV": 3.21, "resistivity_times_mean_free_path_along_best_axis_1e-16_ohm_m2": 14.7, "resistivity_times_mean_free_path_along_worst_axis_1e-16_ohm_m2": 63.3}, "ground_state": {"method": "r²SCAN", "program": "dft", "energy_above_hull_meV_per_atom": 73, "magnetic_order": "antiferromagnetic"}, "notes_on_the_results": {"notes": ["The plasma frequency is 3.21 eV in the ab plane and 1.52 along c, with a root mean square of 2.76. On their own k-mesh, these sums have 0.42 states per eV and atom at the Fermi level.", "The resistivity times λ is 14.7 × 10⁻¹⁶ Ω m² in the ab plane and 63.3 along c, with a harmonic mean of 19.7.", "The remaining notes are on the crystal's structure and ground state.", "In its magnetic order, a distortion strains the crystal by up to 0.9%, which is averaged out in the structure that is given."]}, "run_times": {"this_property": ["r²SCAN single point with band energies, 10 runs (16 atoms, 576 k-points, spin-polarised): from 35 s (bands at 84 k-points) to 92 s (bands at 190 k-points) on 16 vCPUs (AMD EPYC), summing to 10 min.", "BoltzTraP2, band interpolation and Boltzmann transport, 4 runs (16 atoms): from 6 s (18 bands, 84 irreducible k-points) to 21 s (20 bands, 1,243 irreducible k-points) on 4 vCPUs, summing to 42 s.", "Together these used 2.8 vCPU-hours."]}}